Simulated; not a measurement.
{"material": "amorphous Fe₆₃.₈P₁₅V₁₁.₂C₁₀", "nominal_atomic_percent": {"C": 10.0, "Fe": 63.8, "P": 15.0, "V": 11.2}, "how_its_cells_were_made": "The learned potential PET-OMat-S 1.0 cooled 4 melts of about 100 atoms (starting temperature 2400 to 2600 K) at 66 to 72 K/ps, with its pressure corrected to DFT's, to 45% of their starting temperature, and then to 300 K in a few ps. VASP, in r²SCAN at one k-point, with collinear spin from a ferromagnetic start, then relaxed each glass's atoms and volume at 0 K. So fast a quench leaves more disorder than a real glass has, and the composition may really crystallise or unmix.", "cell": "Number 3 of 4. One cell's values scatter about the glass's.", "atoms_in_the_cell": {"C": 10, "Fe": 63, "P": 15, "V": 11}, "structure": {"method": "A learned potential's quench, relaxed in r²SCAN by VASP.", "cubic_cell_side_angstrom": 10.476, "positions_angstrom": {"C": [[6.78, 4.93, 1.46], [3.47, 5.17, 6.32], [6.88, 0.73, 5.24], [5.28, 9.74, 2.38], [8.57, 5.68, 7.17], [7.18, 7.3, 4.59], [4.7, 2.54, 2.04], [1.06, 1.06, 6.65], [0.8, 4.11, 7.15], [2.77, 9.72, 0.95]], "Fe": [[1.97, 4.16, 5.61], [8.69, 0.11, 9.82], [4.69, 4.52, 1.5], [10.34, 2.48, 6.65], [7.02, 1.82, 9.47], [4.76, 6.43, 6.96], [2.48, 7.77, 7.79], [5.93, 10.15, 9.36], [2.13, 7.92, 1.18], [5.23, 7.68, 4.89], [3.21, 3.25, 9.66], [0.53, 4.11, 9.04], [8.18, 3.91, 7.92], [4.33, 6.65, 2.76], [8.08, 8.78, 8.29], [4.49, 1.37, 8.16], [7.23, 9.23, 5.24], [6.57, 0.22, 1.34], [7.06, 4.32, 10.17], [2.81, 2.73, 1.59], [4.75, 9.8, 6.67], [0.61, 8.35, 5.83], [8.91, 9.67, 1.83], [4.63, 8.77, 0.74], [2.68, 6.74, 5.51], [0.28, 0.91, 8.69], [0.45, 6.28, 4.67], [2.93, 0.72, 10.1], [9.55, 4.58, 5.77], [2.56, 4.87, 3.24], [3.52, 8.93, 2.97], [8.68, 4.05, 1.79], [0.47, 8.75, 2.92], [4.12, 3.59, 7.12], [8.82, 7.57, 3.51], [7.16, 8.42, 0.07], [2.92, 9.15, 5.3], [9.25, 2.84, 10.06], [0.28, 6.14, 7.19], [1.99, 10.11, 7.41], [6.99, 5.46, 5.79], [1.02, 2.14, 0.12], [4.7, 5.07, 9.35], [5.5, 2.02, 5.99], [4.94, 7.8, 9.0], [0.09, 8.62, 8.22], [3.07, 1.39, 5.91], [4.08, 0.67, 1.85], [0.88, 9.71, 10.43], [8.1, 0.82, 3.63], [10.18, 1.96, 2.29], [1.56, 0.34, 2.01], [6.99, 0.31, 7.25], [1.61, 2.6, 3.86], [7.88, 2.35, 5.78], [4.54, 5.05, 4.7], [4.18, 2.66, 3.91], [2.12, 4.92, 0.42], [9.59, 10.28, 6.76], [5.8, 6.5, 0.67], [8.26, 6.53, 1.21], [6.56, 3.02, 2.28], [9.02, 6.54, 8.99]], "P": [[5.97, 3.45, 8.3], [8.69, 1.69, 7.94], [9.45, 8.42, 10.35], [2.88, 0.58, 3.84], [3.3, 6.75, 10.03], [9.8, 5.11, 0.08], [2.09, 7.13, 3.32], [9.39, 9.45, 4.52], [3.75, 9.66, 8.72], [6.37, 3.59, 4.49], [0.84, 3.85, 2.07], [6.29, 8.21, 7.08], [9.12, 5.33, 3.65], [8.21, 1.69, 1.26], [9.72, 2.49, 4.48]], "V": [[0.71, 0.44, 4.8], [2.04, 2.46, 7.86], [6.78, 5.65, 3.29], [6.83, 6.15, 8.33], [6.58, 8.3, 2.71], [8.65, 7.4, 6.23], [0.25, 6.12, 2.06], [0.89, 6.9, 9.79], [5.06, 2.25, 0.1], [5.28, 0.04, 4.22], [2.46, 5.3, 8.03]]}}, "density": {"method": "The volume that VASP's r²SCAN gave after the learned potential's quench.", "known_error": "Against 31 measured amorphous metals it was 3% high on average, and its root-mean-square error in a change was 9%.", "g_per_cm3": 6.74}}